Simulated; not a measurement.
{"formula": "ScPdCuSn", "space_group": "F-43m", "property": "Bader charges", "method": {"name": "r²SCAN, with Bader's analysis of the density", "program": "our DFT code", "known_error": "In our tests on over 100 crystals, our DFT code's and VASP's mean charges of an element differed by 0.01 e in the median, and by about 0.3 e at most, in perchlorates, where our DFT code's match a calculation with all the electrons."}, "notes": ["A Bader charge is not an oxidation state: in a salt it's usually smaller, and in an alloy it also counts how the atoms share the space.", "Our own script averages the atoms' charges, and gives any maximum of the density on a bond between two like atoms of a non-metal or metalloid to those atoms.", "Electrons between the atoms, as in an electride, count as an atom's unless the density has a maximum there.", "The values leave out spin–orbit coupling."], "structure": {"cell": {"a": 6.465}, "sites": [["Sc", "4a", 0, 0, 0], ["Pd", "4c", 0.25, 0.25, 0.25], ["Cu", "4d", 0.75, 0.75, 0.75], ["Sn", "4b", 0.5, 0.5, 0.5]], "relaxed_in": "r²SCAN", "starting_structure": "a calculated one from the Open Quantum Materials Database"}, "values": {"mean_charges_e": {"Sc": 1.56, "Pd": -1.08, "Cu": -0.4, "Sn": -0.08}, "mean_basin_volumes_Å3": {"Sc": 10.8, "Pd": 20.5, "Cu": 15.6, "Sn": 20.7}}, "ground_state": {"method": "r²SCAN", "program": "our DFT code", "energy_above_hull_meV_per_atom": 46, "magnetic_order": "none"}, "run_times": {"this_property": ["Our DFT code, r²SCAN single point with Bader charges (4 atoms, 15×15×15 k-mesh): 15 s on 4 vCPUs (AMD EPYC)."]}}